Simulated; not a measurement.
{"formula": "Ga2TeSe2", "space_group": "Cc", "property": "effective masses", "method": {"name": "r²SCAN+rVV10 without spin–orbit coupling or phonons, as the bare bands' conductivity masses, averaged over each edge's carriers at 300 K", "program": "The DFT code and BoltzTraP2 26.3.1", "known_error": "In our tests against HSE06 with spin–orbit coupling, r²SCAN's mean masses were 8% off for the electrons of 12 semiconductors and 13% off for the holes of nine, which were mostly too light."}, "notes": ["A carrier's mass is the harmonic mean over directions.", "The distance to the next band is the least at one k-point, among the states within 0.1 eV of the edge.", "Spin–orbit coupling on its heavy atoms can change the masses markedly.", "The remaining notes are on the crystal's structure and ground state.", "The gap in r²SCAN+rVV10 is typically 20 to 30% too narrow, by our tests."], "caution": "The crystal's structure or ground state is in some doubt; see the notes after the results.", "structure": {"cell": {"a": 11.899, "b": 7.017, "c": 7.638, "beta": 120.88}, "sites": [["Ga", "4a", 0, 0.0547, 0], ["Ga", "4a", 0.1673, 0.3934, 0.5057], ["Te", "4a", 0.0171, 0.4164, 0.1082], ["Se", "4a", 0.2065, 0.0895, 0.6528], ["Se", "4a", 0.3642, 0.4118, 0.1246]], "relaxed_in": "r²SCAN+rVV10", "starting_structure": "a calculated one from the Open Quantum Materials Database"}, "values": {"electron_mass_mₑ": 0.31, "electron_masses_by_direction_mₑ": {"at 4° from a": 0.23, "along b": 0.3, "at 4° from the normal to the ab plane": 0.53}, "electron_density_of_states_mass_mₑ": 0.47, "effective_density_of_conduction_states_at_300_K_per_cm3": 8.2e+18, "conduction_bottom_at": "Γ", "distance_to_the_next_conduction_band_eV": 0.0, "hole_mass_mₑ": 0.86, "hole_masses_by_direction_mₑ": {"at 13° from c": 0.39, "at 13° from the normal to the bc plane": 1.4, "along b": 4.5}, "hole_density_of_states_mass_mₑ": 1.4, "effective_density_of_valence_states_at_300_K_per_cm3": 4.2e+19, "valence_top_at": "Γ", "distance_to_the_next_valence_band_eV": 0.26}, "ground_state": {"method": "r²SCAN+rVV10", "program": "dft", "energy_above_hull_meV_per_atom": 26, "magnetic_order": "none"}, "notes_on_the_results": {"notes": ["The remaining notes are on the crystal's structure and ground state.", "The crystal lies 26 meV per atom above another structure of this formula, one from the Materials Project in space group I4_1md."]}, "run_times": {"this_property": ["r²SCAN+rVV10 single point with band energies, 6 runs (10 atoms, 36 k-points): from 12 s (bands at 57 k-points) to 24 s (bands at 320 k-points) on 16 vCPUs (AMD EPYC), summing to 1.9 min.", "BoltzTraP2, band interpolation and Boltzmann transport (10 atoms, 5 bands, 679 irreducible k-points): 27 s on 4 vCPUs (AMD EPYC).", "Together these used 33 vCPU-minutes."]}}